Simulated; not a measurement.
{"formula": "TiV2Ni9", "space_group": "P4/mmm", "property": "magnetocrystalline anisotropy and orbital moments", "method": {"name": "r²SCAN with spin–orbit coupling, in the projected form, by second variation, summed by tetrahedra", "program": "dft", "known_error": "On 20 ferromagnetic metals in our tests, given their measured structures and orders, it had the measured easy direction for 16 and the anisotropy constant within a factor of two for 10, but another order can reverse its sign. r²SCAN has no unique form for spins that can tilt. On 60 random magnets with small cells, in the DFT code but with smearing, older PAW data and coarser k-meshes, the spin–orbit part in its multicollinear form, which we trust less, differed from the projected form's by a median of 21%, and had the other sign for 6. In the projected form, second variation came within 10% of self-consistent runs for 56 of the 58 of those that had both."}, "notes": ["The anisotropy is for 0 K, and includes the dipolar energy. We haven't tested the orbital moments against measurements.", "The remaining notes are on the crystal's structure and ground state.", "r²SCAN can give a metal moments that are too large, or that the real one lacks, and can choose the wrong order."], "structure": {"cell": {"a": 3.545, "c": 10.639}, "sites": [["Ti", "1a", 0, 0, 0], ["V", "2g", 0, 0, 0.3353], ["Ni", "1c", 0.5, 0.5, 0], ["Ni", "2e", 0, 0.5, 0.5], ["Ni", "2h", 0.5, 0.5, 0.3341], ["Ni", "4i", 0, 0.5, 0.1691]], "relaxed_in": "r²SCAN", "starting_structure": "a calculated one from the Alexandria database"}, "values": {"anisotropy_constant_MJ_per_m3": -0.084, "anisotropy_energy_meV_per_magnetic_atom": -0.035, "easy_plane_at_right_angles_to": "c", "direction_is_clear_of_the_k_point_error": true, "orbital_moments_μB": {"spins along c": {"V": -0.009}, "spins along a": {"V": -0.011}}}, "ground_state": {"method": "r²SCAN", "program": "dft", "energy_above_hull_meV_per_atom": 55, "magnetic_order": "antiferromagnetic"}, "notes_on_the_results": {"notes": ["In the calculated order, spins are opposed in all of the V–V pairs at 3.50 Å and in all at 3.54 Å. The real crystal's pattern can be another.", "Spin–orbit coupling is added to the collinear state by second variation. In r²SCAN the spin moments within atomic spheres are V ±1.14 μB.", "The spins lie in the plane at right angles to c. Along c they cost 0.0351 meV per magnetic atom more, so K = −0.084 MJ/m³, to within about 0.030 from the k-points and how they are summed.", "In meV per magnetic atom, the energy along a less that along c is made of −0.0114 from spin–orbit coupling in second variation with smearing, −0.0252 from removing the smearing and +0.0015 from the dipolar fields between the atoms (without a sample's shape). Half the change in each element's spin–orbit energy is Ti +0.0006, V −0.0190, Ni +0.0087. That splits what two elements cause together equally between them, and would add up to the first part if second order were exact. The shares leave out what removing the smearing adds, so they are at best a rough guide to which element causes the anisotropy.", "Orbital moments are means over a site's atoms, projected on orthogonalised (Löwdin) atomic orbitals, in second variation, and positive where parallel to the atom's spin.", "The dipolar part is summed over the spin density of the run without spin–orbit coupling. It leaves out each atom's field on itself, taking an atom to be all the points that lie nearest to it. With touching spheres as the atoms, it would be +0.0014 meV per magnetic atom, in place of +0.0015.", "In its projected form, r²SCAN sees the spin density only along the direction that is being tested, so a tilt of the spins away from that direction has no exchange field.", "The finest k-mesh has 1,152 points. The directions' energies are summed on it by tetrahedra, which have no smearing but converge more slowly with the k-mesh. The density, the spin and orbital moments and the elements' shares have a Gaussian smearing of 0.1 eV. The PAW data and the cutoff, of 528 eV, are the defaults of the DFT code."]}, "run_times": {"this_property": ["r²SCAN single point (24 atoms, 144 k-points, spin-polarised): 89 s on 8 vCPUs (Intel Xeon).", "NumPy and SciPy, dipolar sum over the spin density: 19 s on 8 vCPUs (Intel Xeon).", "r²SCAN single point with force-theorem magnetic anisotropy, continued from the converged state (24 atoms, 144 k-points, 1,152-point k-mesh for the non-self-consistent bands, spin-polarised): 14 min on 8 vCPUs (Intel Xeon).", "Together these used 2.2 vCPU-hours."]}}